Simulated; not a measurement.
{"formula": "Nd2AlGe6", "space_group": "C2/m", "property": "surface energy and work function", "of": {"face": "(1 1 0)", "terminations": ["2 Ge, with 2 Ge at 0.10 Å beneath it as cut", "Ge, with Nd at 0.17 Å beneath it as cut"]}, "method": {"name": "r²SCAN on a slab", "program": "our DFT code", "known_error": "In our r²SCAN tests, work functions were 0.2 eV too low on average and up to 0.7 (37 faces of 16 crystals), and five elements' mean surface energies within 21% of measurement; compounds' are untested."}, "notes": ["The surface stress is rough: in our test on one face of a metal, it went from 0.8 to 1.9 N/m with the mesh and the thickness.", "The cut breaks 15.6 Nd–Ge (3.13 to 3.39 Å), 4.7 Ge–Ge (2.54 to 2.58 Å), 3.1 Al–Ge (2.57 to 2.65 Å) and 3.1 Nd–Al (3.38 Å) bonds per nm², for the two new faces together.", "The slab's two sides differ, so its energy and stress are their means, and any pair of numbers is in the order of the terminations.", "The slab is bare and stoichiometric. A learned potential (PET-OMat) chose its cut and starting positions, from which r²SCAN relaxed it, with its middle held. A reconstruction may have been missed, and no other thickness was tried.", "The remaining notes are on the crystal's structure and ground state.", "Nd is calculated as trivalent, with its 4f electrons held in the core, so their moment and levels are left out. Its PAW file is pslibrary's, regenerated with an added f projector that was set by agreement with VASP."], "structure": {"cell": {"a": 8.342, "b": 8.725, "c": 10.712, "beta": 101.71}, "sites": [["Nd", "8j", 0.0873, 0.2474, 0.3365], ["Al", "4i", 0.1988, 0, 0.8044], ["Ge", "4i", 0.0706, 0, 0.1137], ["Ge", "4i", 0.1457, 0, 0.5627], ["Ge", "4i", 0.3631, 0, 0.418], ["Ge", "4i", 0.4898, 0, 0.1143], ["Ge", "8j", 0.2191, 0.288, 0.8859]], "relaxed_in": "r²SCAN", "starting_structure": "a calculated one from the Materials Project", "slab": {"atoms": 36, "thickness_A": 11.9, "surface_cell": {"a": 6.04, "b": 10.71, "gamma": 98.1}}}, "values": {"mean_surface_energy_J_per_m2": 0.93, "work_function_eV": [4.45, 3.74], "mean_tensile_surface_stress_averaged_over_directions_N_per_m": 1.2, "outer_atoms_move_out_from_slab_middle_A": [{"Ge": {"least": -0.43, "greatest": 0.1}}, {"Ge": -0.18}]}, "ground_state": {"method": "r²SCAN", "program": "our DFT code", "energy_above_hull_meV_per_atom": 21, "magnetic_order_without_4f_moments": "none"}, "notes_on_the_results": {"notes": ["Another cut of this face gives 0.87 J/m², as the mean of its two sides.", "Another cut of this face gives 0.95 J/m²."]}, "run_times": {"this_property": ["The learned potential PET-OMat, first guess at the structure, which DFT may not use (18 atoms): 13 s on 4 vCPUs (AMD EPYC).", "The learned potential PET-OMat, screening and relaxations of candidate slabs, 3 runs (at most 112 atoms): from 88 s (1 face) to 5.8 min (14 faces) on 16 vCPUs, summing to 9.9 min.", "Our DFT code, r²SCAN relaxation in a fixed cell, 6 runs (cell with vacuum): from 25 s (18 atoms, 36 k-points, 6 steps) to 3.3 min (72 atoms, 12 k-points, 8 steps) on 16 vCPUs (AMD EPYC), summing to 9.3 min.", "Our DFT code, r²SCAN single point, 10 runs: from 13 s (18 atoms, 81 k-points, cell with vacuum) to 4.8 min (72 atoms, 27 k-points, cell with vacuum) on 16 vCPUs, summing to 22 min.", "Together these used 11 vCPU-hours.", "These runs were for 6 cuts of its faces together."]}}